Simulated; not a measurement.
{"material": "Fe in Ag at 400 K", "family": "solutes at the grain boundaries of a chip's metals", "design": {"metal": "Ag", "solute": "Fe", "kelvin": 400}, "method": "The DFT code. r²SCAN with PAW at 420 eV and Gaussian smearing of 0.2 eV, extrapolated to none, with spin where the host is Ni, and a starting spin on solutes that may keep one. One solute lies in a cube of 108 atoms, or at one of three high-angle boundaries in a periodic bicrystal of 88 to 100. The learned potential PET-OMat (or PET-MAD, for O and F in Ni) picks up to four sites at each, and DFT relaxes them. The boundaries' widths, the harmonic vibrations and the thermal expansion come from such a potential. White and Coghlan's isotherm combines the sites. Each energy is corrected, from DFT's stress, for the strain that the cell would release if the grain could swell or the boundary widen. The boundary's stiffness is the potential's.", "check_against_measurements": {"summary": "Fourteen pairs, eleven in Cu or Ni and one each in Al, Pt and Nb, were compared with tracer diffusion, Auger spectra, microanalysis and boundary energies (among them Divinski and co-workers' on Ag, Bi, Ge and Ni in Cu), whose methods can differ by 0.3 eV, and by 0.9 for Fe in Cu. The change between two solutes, which was tested only in Cu and Ni, was 0.28 eV off, against 0.46 for predicting no change (in Cu alone, 0.27 against 0.34), with 17 of 18 large changes in the right direction, and our values were on average 0.2 eV too strong, and up to 0.5, or 0.7 for Co in Nb, a metal that isn't offered because one of our boundaries in it is unsound. The measured values were about 0.6 of ours, so the error grows with the strength, and none stronger than −1.1 eV was checked outside Fe. In Fe, which isn't offered, ten pairs did worse than predicting no change (0.55 against 0.35). Six more pairs, whose measurements are probably only bounds, came out 0.2 to 0.7 eV stronger than those, and nothing checks a solute in Ag, the deepest site or the added volume. The clean boundaries' energies, which the reports print, failed a check against hot metals (0.92 J/m² in Cu, against 0.63).", "properties": {"free energy of segregation to the boundaries": {"bar": "missed, with an error in a change of 0.28 eV on the fourteen pairs that we picked after seeing the measurements and before calculating, which is just at the bar and beats the 0.46 of predicting no change, and of 0.47 eV, with 12 of 18 large changes in the right direction, under the rules as first written, where predicting no change gives 0.39", "least_change_taken_as_resolved": "0.55 eV"}}, "failed": {"a clean boundary's energy": "an error in a change of 0.60 in the logarithm, against a bar of 0.30 and 0.50 for predicting no change"}}, "no_result": "By r²SCAN, Fe keeps a moment of 3.2 µB in Ag. Such a solute can settle in different states of nearly the same moment, two of which lay 0.7 eV apart by that method in an unrelaxed cell of Au₂₃Co. This exercise doesn't search them, so it gives no value.", "run_times": ["r²SCAN equation of state in the DFT code (1 atoms): 14 s on 16 vCPUs (Intel Xeon).", "vibrations with the learned potential PET-OMat (108 atoms): 63 s on 16 vCPUs (Intel Xeon).", "search for sites, and vibrations, with the learned potential PET-OMat (108 atoms): 150 s on 16 vCPUs (AMD EPYC).", "r²SCAN relaxation (108 atoms): 119 s on 16 vCPUs (AMD EPYC).", "r²SCAN relaxation (108 atoms): 214 s on 60 vCPUs (AMD EPYC)."]}